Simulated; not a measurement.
{"formula": "AsN4S4F5", "space_group": "P2_1/m", "property": "refractive index and optical absorption", "method": {"name": "r²SCAN+rVV10 by independent particles, moved to HSE06's gap, without excitons, local fields, phonons or spin–orbit coupling", "program": "dft", "known_error": "In our tests on three crystals of molecules or rare-gas atoms the refractive index was 6 to 9% too high, partly because their relaxed cells are denser than the measured ones."}, "notes": ["The onsets rest on HSE06's gap, which is too narrow in such crystals, and leave out excitons, which lower a real edge and so take back much of that error, or reverse it. In our two tests, that gap lay 0.3 and 0.4 eV above the measured edge of absorption."], "caution": "The crystal's structure or ground state is in some doubt; see the notes after the results.", "structure": {"cell": {"a": 5.467, "b": 10.859, "c": 7.643, "beta": 108.75}, "sites": [["As", "2e", 0.139, 0.25, 0.1449], ["N", "2e", 0.284, 0.25, 0.945], ["N", "2e", 0.7216, 0.25, 0.622], ["N", "4f", 0.087, 0.0733, 0.6967], ["S", "4f", 0.1954, 0.6138, 0.4037], ["S", "4f", 0.3421, 0.1205, 0.8487], ["F", "2e", 0.0182, 0.25, 0.3283], ["F", "4f", 0.0819, 0.6365, 0.9684], ["F", "4f", 0.3601, 0.1351, 0.2519]], "relaxed_in": "r²SCAN+rVV10", "starting_structure": "a measured one from the Crystallography Open Database"}, "values": {"refractive_index_at_long_wavelengths": 2.03, "electronic_permittivity": 4.13, "refractive_index_at_589_nm": 2.25, "refractive_index_at_589_nm_by_polarisation": {"at 19° from c": 1.71, "along b": 2.35, "at 38° from a": 2.61}, "birefringence_at_long_wavelengths": 0.613, "birefringence_at_589_nm": 0.901, "abbe_number": null, "onset_of_direct_absorption_at_1_per_μm_eV": 2.64, "onset_above_band_gap_eV": 0.46, "onset_of_direct_absorption_at_10_per_μm_eV": 2.67, "direct_absorption_at_589_nm_per_μm": 0, "efficiency_of_an_ideal_solar_cell_0.5_μm_thick_by_direct_absorption_percent": 7.9}, "ground_state": {"method": "r²SCAN+rVV10", "program": "dft", "energy_above_hull_meV_per_atom": 271, "magnetic_order": "none"}, "notes_on_the_results": {"notes": ["Every transition is moved up by 0.61 eV, which makes the least direct gap 2.64 eV, as in HSE06. The band gap in HSE06 is 2.19 eV, and without phonons nothing is absorbed between the two.", "The transition across r²SCAN+rVV10's least direct gap, at Γ, is weak: its Kane energy 2|p|²/m is 0.28 eV, as a mean over polarisations. The first transition at that point whose mean Kane energy is 1 eV or more lies 1.09 eV higher. But absorption is strong just above that gap, so the transition across the least direct gap doesn't describe the edge.", "Some polarisation reaches 1 per μm at 2.64 eV, and at 2.81 eV all of them do, a spread of 0.17 eV. The first polarisation lies along b and the last at 23° from c, 90° apart.", "Up to 10 eV, the mean ε₂, smoothed by 0.1 eV, has 7 peaks, of which the lowest in energy and the most prominent are 4.2 at 3.4 eV, 1.9 at 5.8 eV, 2.5 at 7.1 eV and 3.6 at 9.4 eV.", "The mean index rises by 0.4275 from 656 to 486 nm, for an Abbe number of 2.9, which doesn't count, since the crystal absorbs at or near those wavelengths.", "Sunlight (AM1.5G) offers 10.9 mA/cm² above the band gap of 2.19 eV, of which a film 500 nm thick on a mirror, with no reflection at its front, absorbs 4.6 by direct transitions. With only the radiative loss of a perfect absorber with that gap, a film's efficiency would be 7.9%. With so indirect a gap a real film also absorbs with a phonon's help, as silicon does, and could be far more efficient.", "The remaining notes are on the crystal's structure and ground state.", "In our tests on crystals of molecules, so narrow a gap in r²SCAN+rVV10 was typically 25 to 40% narrower than HSE06's, which may itself be too narrow."]}, "run_times": {"this_property": ["HSE06 single point with band energies (28 atoms, 24 k-points, bands at 5 k-points): 46 s on 16 vCPUs (Intel Xeon).", "r²SCAN+rVV10 single point with independent-particle optics (28 atoms, 40 k-points, 183 bands, k·p interpolation between the k-points): 36 s on 16 vCPUs (Intel Xeon).", "r²SCAN+rVV10 single point with independent-particle optics (28 atoms, 40 k-points, 1 k-point for the optics, 41 empty bands): 21 s on 16 vCPUs (Intel Xeon).", "Together these used 27 vCPU-minutes."]}}